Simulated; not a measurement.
{"formula": "Mg2HgSe3", "space_group": "Cc", "property": "point defect", "of": {"defect": "interstitial H"}, "method": {"name": "HSE06 supercell at one k-point, with the atoms held where r²SCAN+rVV10 left them after a search in PBEsol, and corrected for its size", "program": "VASP 6.6.1, with our DFT code for the band gap and the permittivities, and pydefect 0.10.1 for the correction", "known_error": "Hydrogen's levels were 0.09 eV from measured ones on average in eight semiconductors."}, "notes": ["Charges from +1 to −1 were calculated, in a supercell of 48 atoms whose images lie 11.2 Å apart. There, at one mean-value k-point, away from Γ, VASP relaxed eleven defect structures with PBEsol, and then, with r²SCAN+rVV10, the best at each charge that the defect held. A relaxation stops, often at its first step in the second functional, once it is predicted to gain under 4 meV more in the first or 8 meV in the second, and that gain is counted. One that runs out of steps may have up to 50 meV left. The size correction (after Kumagai and Oba) uses a static permittivity of 9.6 to 10.8 by axis.", "Only its likeliest places were calculated, so a lower one may have been missed. Only the nearest neighbours are listed, so longer bonds may be left out.", "The remaining notes are on the crystal's structure and ground state.", "The gap in r²SCAN+rVV10 is typically 20 to 30% too narrow, by our tests."], "structure": {"cell": {"a": 7.337, "b": 12.709, "c": 7.361, "beta": 109.6}, "sites": [["Mg", "4a", 0, 0.0821, 0], ["Mg", "4a", 0.0043, 0.2491, 0.5003], ["Hg", "4a", 0.0036, 0.4137, -0.0001], ["Se", "4a", 0.3707, 0.0876, 0.116], ["Se", "4a", 0.3745, 0.2571, 0.6309], ["Se", "4a", 0.3896, 0.4161, 0.1309]], "relaxed_in": "r²SCAN+rVV10", "starting_structure": "a calculated one from the Alexandria database"}, "values": {"host_band_gap_eV": 2.2, "stable_charges": [1, -1], "transition_levels": [{"charges": "+1/-1", "above_valence_band_eV": 1.87, "below_conduction_band_eV": 0.33}]}, "ground_state": {"method": "r²SCAN+rVV10", "program": "our DFT code", "energy_above_hull_meV_per_atom": 33, "magnetic_order": "none"}, "notes_on_the_results": {"notes": ["VASP then ran HSE06 on four of the defect's structures and on the perfect cell, with the atoms held. Those are the states that were stable in r²SCAN or might become so, and the hybrid hasn't tested any other charge. The valence-band top is the perfect cell's highest level, moved by r²SCAN's step from its k-point to the true top, and the gap of 2.2 eV is HSE06's by our DFT code. These values leave out spin–orbit coupling, which narrows the ground state's gap by 0.10 eV.", "As the Fermi level rises through the gap, the defect's charge goes from +1 to −1. (+1/−1) lies 1.87 eV above the valence-band top and 0.33 eV below the conduction-band bottom. It takes more than one electron at once (negative U), and there the charge 0 lies 0.31 eV higher by a hydrogen-like estimate.", "Counting from the valence-band top, the study from r²SCAN+rVV10's energies, in the same gap, has (+1/−1) at 1.75 eV.", "At a charge of +1, it has 1 Se at 1.45 Å. At a charge of −1, it has 3 Mg at 1.98 to 2.05 Å."]}, "run_times": {"this_property": ["Our DFT code, r²SCAN single point, 2 runs (12 atoms): 9 s (3×3×3 k-mesh) and 46 s (5×5×5 k-mesh) on 4 vCPUs.", "Our DFT code, r²SCAN single point with band energies, 2 runs (12 atoms, 3×3×3 k-mesh): 12 s (bands at 13 k-points) and 52 s (bands at 78 k-points) on 4 vCPUs.", "Our DFT code, HSE06 single point with band energies (12 atoms, 3×3×3 k-mesh, bands at 2 k-points): 83 s on 16 vCPUs (AMD EPYC).", "Our DFT code, r²SCAN single point with band energies (12 atoms, 4×4×4 k-mesh, bands at 4 k-points): 14 s on 4 vCPUs (AMD EPYC 9R45).", "Our DFT code, r²SCAN DFPT Γ-point phonons, permittivity and Born charges with their ground state (12 atoms, 60 k-points, further k-points of its own for the field's response): 4.9 min on 4 vCPUs (AMD EPYC 9R45).", "pydefect, finite-size charge corrections, 16 runs: 1 to 3 s each on 4 vCPUs, summing to 31 s.", "Its runs, timed or not, include those on the perfect crystal, and the semilocal search for the defect's structures."]}}